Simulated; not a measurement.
{"formula": "BaP5", "space_group": "P2_1/m", "property": "Bader charges", "method": {"name": "r²SCAN+rVV10, with Bader's analysis of the density", "program": "our DFT code", "known_error": "In our tests on over 100 crystals, our DFT code's and VASP's mean charges of an element differed by 0.01 e in the median, and by about 0.3 e at most, in perchlorates, where our DFT code's match a calculation with all the electrons."}, "notes": ["Sites are numbered by element in the order of the structure's list, and are given only where an element's atoms differ by 0.05 e or more.", "A Bader charge is not an oxidation state: in a salt it's usually smaller, and in an alloy it also counts how the atoms share the space.", "Our own script averages the atoms' charges, and gives any maximum of the density on a bond between two like atoms of a non-metal or metalloid to those atoms.", "Electrons between the atoms, as in an electride, count as an atom's unless the density has a maximum there."], "values": {"mean_charges_e": {"Ba": 1.4, "P": -0.28}, "charges_of_unlike_sites_e": {"P1": -0.42, "P2": -0.36, "P3": -0.13}, "mean_basin_volumes_Å3": {"Ba": 25.9, "P": 23.8}}, "structure": {"cell": {"a": 5.315, "b": 9.767, "c": 5.808, "beta": 105.8}, "sites": [["Ba", "2e", 0.066, 0.25, 0.3867], ["P", "2e", 0.3207, 0.25, 0.947], ["P", "4f", 0.3359, 0.5575, 0.4001], ["P", "4f", 0.3868, 0.5896, 0.0365]], "relaxed_in": "r²SCAN+rVV10", "starting_structure": "a calculated one from the Alexandria database"}, "ground_state": {"method": "r²SCAN+rVV10", "program": "our DFT code", "energy_above_hull_meV_per_atom": 82, "magnetic_order": "none"}, "run_times": {"this_property": ["Our DFT code, r²SCAN+rVV10 single point with Bader charges (12 atoms, 324 k-points): 13 s on 16 vCPUs (AMD EPYC)."]}}